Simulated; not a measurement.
{"formula": "La4FeO8", "space_group": "Cmmm", "property": "altermagnetism and spin splitting", "method": {"name": "r²SCAN+U (U = 2.5 eV on Fe)", "program": "dft", "known_error": "Its classing of a given order agreed with a second analysis for all 137 antiferromagnets in our tests, so it is as sure as the calculated order and structure."}, "notes": ["These values belong to the calculated collinear order, which may well not be the real one, and another order would have others.", "The remaining notes are on the crystal's structure and ground state.", "In our tests on oxides, the gap in r²SCAN with a U missed measured ones by 0.5 eV on average, and was about as often too wide as too narrow.", "r²SCAN+U can choose the wrong magnetic order, or give one to a crystal that really has none."], "structure": {"cell": {"a": 5.289, "b": 12.988, "c": 5.312}, "sites": [["La", "4i", 0, 0.3638, 0], ["La", "4j", 0, 0.1373, 0.5], ["Fe", "2a", 0, 0, 0], ["O", "4i", 0, 0.1744, 0], ["O", "4j", 0, 0.3135, 0.5], ["O", "8o", 0.2431, 0, 0.2383]], "relaxed_in": "r²SCAN+U (U = 2.5 eV on Fe)", "starting_structure": "a calculated one from the Alexandria database"}, "values": {"is_altermagnet": false, "largest_spin_moment_within_a_sphere_μB": 3.11}, "ground_state": {"method": "r²SCAN+U", "program": "dft", "energy_above_hull_meV_per_atom": 82, "magnetic_order": "antiferromagnetic"}, "notes_on_the_results": {"notes": ["In the calculated order, spins are opposed in all of the Fe–Fe pairs at 5.29 Å and in all at 5.31 Å. The real crystal's pattern can be another.", "It isn't an altermagnet, since a translation takes one spin's atoms to the other's, which makes the two spins' bands the same at every k-point. None of the orders that were searched is one."]}}